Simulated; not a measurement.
{"formula": "HfZr2NiIr2Ga3", "space_group": "Amm2", "property": "plasma frequency and Fermi velocity", "method": {"name": "r²SCAN", "program": "The DFT code and BoltzTraP2 26.3.1", "known_error": "In our tests on 28 metals, its plasma frequencies missed the measured ones by 13% in the median and were mostly too high, most of all in the magnets Fe and FeSn, at 1.7 and 2.6 times the measured."}, "notes": ["BoltzTraP2 interpolated the bands from 613 irreducible k-points. The sums over the Fermi surface are at 300 K, without spin–orbit coupling. The plasma frequency is Drude's, unscreened. All electrons are taken to have one mean free path λ, which isn't calculated. Correlations that make electrons heavier are left out."], "values": {"plasma_frequency_eV": 1.96, "rms_fermi_velocity_1e5_m_per_s": 2.5, "resistivity_times_mean_free_path_1e-16_ohm_m2": 39.6, "lowest_plasma_frequency_eV": 0.91, "highest_plasma_frequency_eV": 3.09, "resistivity_times_mean_free_path_along_best_axis_1e-16_ohm_m2": 18.0, "resistivity_times_mean_free_path_along_worst_axis_1e-16_ohm_m2": 113}, "structure": {"cell": {"a": 3.265, "b": 12.52, "c": 7.257}, "sites": [["Hf", "2a", 0, 0, 0], ["Zr", "4d", 0, 0.1955, 0.4146], ["Ni", "2a", 0, 0, 0.611], ["Ir", "4e", 0.5, 0.1654, 0.1093], ["Ga", "2b", 0.5, 0, 0.3497], ["Ga", "4e", 0.5, 0.1301, 0.741]], "relaxed_in": "r²SCAN", "starting_structure": "a calculated one from the Open Quantum Materials Database"}, "ground_state": {"method": "r²SCAN", "program": "dft", "energy_above_hull_meV_per_atom": 1, "magnetic_order": "none"}, "notes_on_the_results": {"notes": ["The plasma frequency is 3.09 eV along a, 1.05 along b and 0.91 along c, with a root mean square of 1.96. On their own k-mesh, these sums have 0.38 states per eV and atom at the Fermi level.", "The resistivity times λ is 18.0 × 10⁻¹⁶ Ω m² along a, 87.9 along b and 113 along c, with a harmonic mean of 39.6."]}, "run_times": {"this_property": ["r²SCAN single point with band energies (9 atoms, 288 k-points, bands at 96 k-points): 37 s on 4 vCPUs (AMD EPYC).", "r²SCAN single point with band energies, 4 runs (9 atoms, 288 k-points): from 17 s (bands at 320 k-points) to 29 s (bands at 613 k-points) on 16 vCPUs (AMD EPYC), summing to 87 s.", "BoltzTraP2, band interpolation and Boltzmann transport, 3 runs (9 atoms, 5 bands): from 4 s (96 irreducible k-points) to 6 s (613 irreducible k-points) on 4 vCPUs (AMD EPYC), summing to 15 s.", "Together these used 27 vCPU-minutes."]}}